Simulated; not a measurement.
{"formula": "CaAgScTe3", "space_group": "Cmcm", "property": "relaxed structure and formation energy", "method": {"name": "r²SCAN+rVV10", "program": "dft"}, "notes": ["A learned potential took the relaxation's first steps, and DFT finished it. No distortion of lower symmetry was looked for, except any that an order of spins or orbitals brings, so the crystal may be unstable against one.", "The values with spin–orbit coupling rest on a further run, with no atom moved. All the others leave it out.", "The hull is built from a list of measured and predicted phases of these elements, in the same method. Most of those were relaxed by a learned potential and then loosely by DFT, which in a few left the potential's cell as it was.", "In our tests the cohesive energies of 22 transition metals missed by 0.4 eV per atom on average, and a compound carries its elements' errors in proportion.", "A label such as Te1 counts that element's sites, in the structure's order.", "The formation energy is relative to fcc Ag, fcc Ca, hcp Sc (ferromagnetic in r²SCAN+rVV10, unlike the real metal; the moments lower that metal by about 40 meV per Sc atom) and trigonal Te.", "Our list of phases has no other structure of this formula, so none was compared.", "r²SCAN+rVV10 puts Cu's and Ag's filled d levels too high, so such a compound's gap is typically 0.6 to 1.1 eV too narrow, and can close.", "With spin–orbit coupling a gap in r²SCAN+rVV10 is usually too narrow, so it needn't be nearer the real one than the gap without."], "caution": "Some of these results are doubtful; see the notes after them.", "values": {"formation_energy_eV_per_atom": -1.203, "energy_above_hull_meV_per_atom": 61, "cohesive_energy_eV_per_atom": 4.05, "band_gap_eV": 0.65, "gap_is_direct": false, "least_direct_gap_eV": 0.79, "density_g_per_cm3": 5.79, "volume_Å3_per_atom": 27.5, "magnetic_order": "none", "formation_energy_with_spin_orbit_eV_per_atom": -1.194, "band_gap_with_spin_orbit_eV": 0.4, "least_direct_gap_with_spin_orbit_eV": 0.54, "dimensions_of_bonding": 3, "is_polar": false, "nearest_neighbours_Å": {"Ag–Te": 2.72, "Sc–Te": 2.97, "Ca–Te": 3.21}, "neighbours": {"Ag": "4 Te (2 at 2.72 and 2 at 2.76 Å) and 4 Sc at 3.50 Å [AgTe₄ tetrahedron, angles 100 to 112°]", "Ca": "8 Te (2 at 3.21, 4 at 3.31 and 2 at 3.77 Å) and 2 Ag at 3.58 Å", "Sc": "6 Te (4 at 2.97 and 2 at 3.08 Å) and 4 Ag at 3.50 Å [ScTe₆ octahedron, angles 82 to 98°]", "Te1": "2 Ag at 2.76 Å (100° apart), 2 Sc at 3.08 Å and 2 Ca at 3.21 Å", "Te2": "1 Ag at 2.72 Å, 2 Sc at 2.97 Å and 3 Ca (2 at 3.31 and 1 at 3.77 Å)"}, "lowest_mixture_of_other_formulas": [{"formula": "Sc2Te3", "space_group": "Fddd", "share_of_atoms": 0.417, "formation_energy_eV_per_atom": -1.442, "structure_is_from": "the Materials Project"}, {"formula": "CaTe", "space_group": "Fm-3m", "share_of_atoms": 0.333, "formation_energy_eV_per_atom": -1.927, "structure_is_from": "the Materials Project"}, {"formula": "Ag2Te", "space_group": "P2_1/c", "share_of_atoms": 0.25, "formation_energy_eV_per_atom": -0.081, "structure_is_from": "the Materials Project"}], "energy_above_that_mixture_meV_per_atom": 61}, "structure": {"cell": {"a": 4.217, "b": 14.166, "c": 11.05}, "sites": [["Ag", "4c", 0, 0.4716, 0.25], ["Ca", "4c", 0, 0.7677, 0.25], ["Sc", "4a", 0, 0, 0], ["Te", "4c", 0, 0.0969, 0.25], ["Te", "8f", 0, 0.3582, 0.0509]], "relaxed_in": "r²SCAN+rVV10", "before_relaxation": {"source": "a calculated one from the Open Quantum Materials Database", "space_group": "Cmcm", "cell": {"a": 4.218, "b": 14.256, "c": 11.068}, "sites": [["Ag", "4c", 0, 0.4692, 0.25], ["Ca", "4c", 0, 0.7682, 0.25], ["Sc", "4a", 0, 0, 0], ["Te", "4c", 0, 0.0964, 0.25], ["Te", "8f", 0, 0.3569, 0.0484]]}}, "notes_on_the_results": {"notes": ["With a gap as narrow as this crystal's, r²SCAN+rVV10 can put the wrong valley lowest, as it does in Ge.", "Through its 4 Te, Ag shares edges with 3 Ca and 4 Sc, and corners with 2 Ag (Ag–Te–Ag 100°) and 4 Ca. Through its 8 Te, Ca shares faces with 2 Ca, edges with 3 Ag, 4 Ca and 6 Sc, and corners with 4 Ag and 4 Sc. Through its 6 Te, Sc shares edges with 4 Ag, 6 Ca and 2 Sc, and corners with 4 Ca and 2 Sc (Sc–Te–Sc 127°).", "No moments survive from a start with parallel spins.", "The band gap is indirect, from Γ to the zone-boundary point k = (0, 1, 0). The least direct gap lies at Γ. Here k is in the reciprocal axes of the conventional cell."], "on_the_method": {"known_error": "On compounds with a large volume per atom in our tests, it missed measured formation enthalpies by 0.06 eV per atom and volumes by 1.7% on average. Its competing phases and elements may have used any of our builds. Put on one zero, their energies agreed within 0.13 meV per atom in nine of ten, but about one magnetic run in fifty ended in another state."}}, "run_times": {"relaxation_and_ground_state": ["The learned potential PET-MAD, first guess at the structure, which DFT may not use (12 atoms): 19 s on 4 vCPUs (AMD EPYC).", "r²SCAN+rVV10 single point, 3 runs (12 atoms): from 12 s (48 k-points) to 16 s (108 k-points) on 4 vCPUs (AMD EPYC), summing to 41 s.", "r²SCAN+rVV10 single point (12 atoms, 192 k-points): 8 s on 16 vCPUs (AMD EPYC).", "r²SCAN+rVV10 relaxation (12 atoms, 81 k-points, 5 steps): 11 s on 16 vCPUs (AMD EPYC).", "r²SCAN+rVV10 single point with band energies (12 atoms, 80 k-points, bands at 100 k-points): 14 s on 16 vCPUs (AMD EPYC).", "r²SCAN+rVV10 single point with band energies (12 atoms, 80 k-points, bands at 8 k-points): 15 s on 4 vCPUs (AMD EPYC).", "r²SCAN+rVV10+SOC single point with band energies, 2 runs (12 atoms, 48 k-points): 15 s (bands at 11 k-points) and 18 s (with a search for the band edges over many further k-points) on 16 vCPUs (AMD EPYC).", "Together these used 23 vCPU-minutes."]}}